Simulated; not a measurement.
{"formula": "Rb2Zn3(SeO3)4", "space_group": "P2_1/c", "property": "relaxed structure and ground state", "method": {"name": "PBE", "program": "VASP 6.6.1", "in_general": "The crystal is relaxed with density functional theory in VASP, a plane-wave PAW code, using PBE, a GGA functional, with spin. DFT starts from a learned potential's guess (PET-MAD or PET-OMat) where that lies near the starting structure, and from the starting structure too where the guess goes far. A few collinear magnetic orders are tried wherever a moment survives, and the relaxation keeps the starting symmetry unless such an order lowers it. All this is at 0 K, for perfectly ordered crystals, without zero-point energy, spin–orbit coupling, a Hubbard U or long-range dispersion forces. VASP gives the energies, forces and stresses, and our own optimiser moves the atoms and the cell, with the stress corrected for the finite cutoff."}, "caution": "Some of these results are doubtful; see the notes after them.", "values": {"volume_Å3_per_atom": 19.05, "density_g_per_cm3": 3.63, "formation_energy_eV_per_atom": -1.22, "band_gap_eV": 4.09, "least_direct_gap_eV": 4.13, "magnetic_order": "none"}, "structure": {"cell": {"a": 14.343, "b": 7.353, "c": 15.239, "beta": 95.19}, "sites": [["Rb", "4e", 0.0047, 0.1166, 0.3359], ["Rb", "4e", 0.4945, 0.6607, 0.1699], ["Zn", "4e", 0.1026, 0.1592, 0.0749], ["Zn", "4e", 0.258, 0.1058, 0.7743], ["Zn", "4e", 0.3874, 0.119, 0.0806], ["Se", "4e", 0.1189, 0.5989, 0.405], ["Se", "4e", 0.2462, 0.544, 0.7245], ["Se", "4e", 0.2548, 0.0168, 0.5617], ["Se", "4e", 0.3827, 0.66, 0.4074], ["O", "4e", 0.0175, 0.7183, 0.3736], ["O", "4e", 0.0762, 0.0978, 0.9478], ["O", "4e", 0.1425, 0.0836, 0.5785], ["O", "4e", 0.1453, 0.532, 0.3015], ["O", "4e", 0.1748, 0.5476, 0.6269], ["O", "4e", 0.2077, 0.1456, 0.2775], ["O", "4e", 0.303, 0.2075, 0.5185], ["O", "4e", 0.3091, 0.496, 0.1679], ["O", "4e", 0.3559, 0.021, 0.1969], ["O", "4e", 0.3711, 0.052, 0.8582], ["O", "4e", 0.4047, 0.613, 0.5179], ["O", "4e", 0.49, 0.7364, 0.3787]], "relaxed_in": "PBE", "starting_structure": "a measured one from the Crystallography Open Database", "before_relaxation": {"space_group": "P2_1/c", "cell": {"a": 14.063, "b": 7.103, "c": 14.608, "beta": 94.31}, "sites": [["Rb", "4e", 0.0001, 0.1315, 0.339], ["Rb", "4e", 0.4964, 0.6597, 0.1673], ["Zn", "4e", 0.1052, 0.1591, 0.0758], ["Zn", "4e", 0.2582, 0.101, 0.7702], ["Zn", "4e", 0.3867, 0.1257, 0.0782], ["Se", "4e", 0.1187, 0.6181, 0.4045], ["Se", "4e", 0.2446, 0.5437, 0.7274], ["Se", "4e", 0.2556, 0.0068, 0.552], ["Se", "4e", 0.383, 0.6713, 0.4061], ["O", "4e", 0.016, 0.7262, 0.3717], ["O", "4e", 0.0794, 0.0836, 0.9475], ["O", "4e", 0.145, 0.0764, 0.5702], ["O", "4e", 0.1504, 0.5539, 0.3008], ["O", "4e", 0.1774, 0.5582, 0.6274], ["O", "4e", 0.2006, 0.15, 0.2735], ["O", "4e", 0.3058, 0.1983, 0.5095], ["O", "4e", 0.308, 0.5044, 0.1594], ["O", "4e", 0.3518, 0.0324, 0.1998], ["O", "4e", 0.3717, 0.0399, 0.8534], ["O", "4e", 0.4045, 0.6162, 0.5178], ["O", "4e", 0.4908, 0.7456, 0.3788]]}}, "measured": ["The calculation began from the structure of COD 1560652 (Lü et al., Journal of Solid State Chemistry, 2016, doi:10.1016/j.jssc.2016.09.031)."], "notes_on_the_results": {"notes": ["Relaxed Rb₂Zn₃(SeO₃)₄: space group P2_1/c, 84 atoms in the primitive cell, 19.05 Å³ per atom, 3.63 g/cm³", "Neighbours: Rb1 has 8 O at 2.84 to 3.72 Å [1 more O at 4.04 Å]. Rb2 has 7 O at 2.92 to 3.36 Å [1 more O at 3.84 Å]. Zn1, Zn2 and Zn3 have 4 O at 1.94 to 2.01 Å [ZnO₄ tetrahedron, angles 92 to 126°]. Se1, Se2, Se3 and Se4 have 3 O at 1.72 to 1.73 Å [SeO₃ trigonal pyramid]. O1 and O12 have 1 Se at 1.73 Å, 1 Zn at 2.01 Å (Se–O–Zn 121 to 124°) and 2 Rb at 2.99 to 3.27 Å. O2, O3, O4, O6, O8, O10 and O11 have 1 Se at 1.72 to 1.73 Å, 1 Zn at 1.97 to 2.01 Å (Se–O–Zn 120 to 129°) and 1 Rb at 2.84 to 3.13 Å. O5 has 1 Se at 1.73 Å, 1 Zn at 1.97 Å (Se–O–Zn 126°) and 1 Rb at 3.65 Å. O7 has 1 Se at 1.72 Å and 1 Zn at 1.94 Å (Se–O–Zn 127°). O9 has 1 Se at 1.73 Å, 1 Zn at 2.00 Å (Se–O–Zn 127°) and 2 Rb at 3.00 and 3.36 Å. The shortest Rb–Zn distance is 3.90 Å, Rb–Se 3.90 Å and Zn–Zn 3.99 Å.", "DFT ends in this structure from a learned potential's guess. From the starting structure it ends in a similar one, which isn't clearly lower.", "Formation energy: −1.220 eV per atom, from bcc Rb (space group Im-3m), hcp Zn (space group P6_3/mmc), trigonal Se (space group P3_121) and O₂ molecules.", "Magnetism: no moments survive from a start with parallel spins.", "Band gap (PBE): 4.09 eV, indirect, from Γ to a point near k = (0.44, 0.32, 0.04). The least direct gap is 4.13 eV, at a point near k = (0.16, 0, −0.01). Here k is in the reciprocal axes of the conventional cell."]}, "run_times": {"this_calculation": ["The learned potential PET-MAD, first guess at the structure, which DFT may not use (84 atoms): 20 s on 4 vCPUs (Intel Xeon).", "VASP, PBE single point, 4 runs (84 atoms): from 12 min (4 k-points, spin-polarised, light settings) to 40 min (18 k-points) on 32 vCPUs, summing to 1.9 h.", "The learned potential PET-OMat, finite-difference Hessian to precondition DFT's relaxation, 3 runs (84 atoms): 26 to 51 s each on 4 vCPUs, summing to 1.7 min.", "VASP, PBE relaxation, 3 runs (84 atoms, 4 k-points): from 40 min (3 steps) to 3.1 h (13 steps) on 32 vCPUs, summing to 5.6 h.", "VASP, PBE single point with band energies (84 atoms, 12 k-points, bands at 106 k-points): 7.3 h on 32 vCPUs (AMD EPYC).", "Together these used 476 vCPU-hours."]}}